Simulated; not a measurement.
{"film": "organosilicate glass (SiCOH) with CH₂ as a quarter of its bridges", "guest": "Os", "method": "Plane-wave PAW DFT in our DFT code, at Γ, in fixed periodic cells with one added atom of the guest. Many starts were proposed by a learned potential, and r²SCAN found every structure here, with a cutoff of 330 eV, coarse grids and a held total spin. Energies are single points at those structures, with a free spin and the program's search for lower electronic states, in r²SCAN, r²SCAN+rVV10 and PBEsol at 570 eV, and in HSE06 and DD-PBE0 at 510 eV. (The cutoffs are smooth, and the program's warnings quote their upper ends, 10% higher.) Another method may prefer another site, spin or path than r²SCAN's. DD-PBE0 is PBE0 with 1/ε∞ of exact exchange, here 0.44. A full shell with a wide gap was tested for a magnetic state only in r²SCAN. There is no spin–orbit coupling, and no thermal or zero-point term. A cell's highest filled and lowest empty Kohn–Sham levels are given where they lie at the guest, shifted for its images, which can put them outside the gap.", "cells": "The film is modelled by 5 periodic cells, with no surface, which were chosen from 12 for a low energy and a wide gap. Each was built from chosen groups, with no dangling bond, by Wooten, Winer and Weaire's bond switching on our own rough springs, at a chosen 1.75 g/cm³, so its chemistry is assumed, and a deposited film has more defects. The learned potential PET-MAD-S 1.6 then relaxed each, with or without a brief anneal, and kept whichever of 50 or more local disturbances lowered it, and r²SCAN+rVV10 relaxed it to zero stress. This record uses 3 of them.", "check_against_measurements": "We found no measured energy of solution or charge level to check these against. Ten ions' bonds in silica, two silicate glasses and As₂Se₃ were a mean of 3.7% from those in X-ray absorption, and mostly too long, which missed our mark of 3%. The measured ions have compensating charges nearby, which these lack, and six are in a glass of another composition.", "known_errors": "Cells scatter by a median 0.14 eV, and in 10 trials another seed's first search moved the stablest energy by a mean of 0.15 eV (each about 6% of a typical one), and at worst by 0.65 eV. In cells four times as large, 9 energies at charge +1 moved by a mean of 0.02 eV (about 1%), 16 at +2 by 0.10 eV (2%), and 10 at higher charges by 0.25 eV (5%), and at worst by 0.53 eV. About a tenth of charged sites have a potential that is centred away from the guest, and can be further off. VASP's r²SCAN, at the same structures, differed from 21 energies of solution by a mean of 0.04 eV (1.5%). A search twice as hard found a site over 0.1 eV lower for 16 of 81 charges, and ended that much higher for 3. Real films have rarer and deeper sites, and other defects, than a few small cells do, and their density may differ.", "film_alone": {"atoms_in_a_cell": {"Si": 32, "C": 16, "O": 48, "H": 32}, "density_g_per_cm3": 1.85, "r²SCAN_permittivity_at_Γ_as_a_median_of_three_cells": {"static": 3.51, "optical": 2.25}, "gap_at_Γ_eV": {"r²SCAN": 5.6, "r²SCAN+rVV10": 5.43, "PBEsol": 5.04, "HSE06": 6.34, "DD-PBE0": 8.67}}, "definitions": "An energy of solution is that of moving one atom from its own crystal (hcp Os, relaxed in each semilocal method on a dense mesh), or from the vacuum, to the lowest site found in a cell. Any electrons go to or from the middle of that method's gap. A real contact sets another Fermi level, and each eV higher adds the charge × 1 eV, so a negative energy needn't mean that the metal dissolves. A charge is the whole cell's, and needn't be the guest's oxidation state. Its images are corrected by Kumagai and Oba's scheme. Charges from −1 to +3 were tried. A learned potential relaxed over 100 starts in a cell, in its voids and its bonds, and at each charge r²SCAN relaxed the lowest few and some others. In cell 2 r²SCAN also started from low sites found there for Ir. The guest replaces no atom, so a slow reaction with the film could end lower. A charge has values only if r²SCAN leaves no loose electron, hole or spin in the film in at least half of the cells, though the film's own bonds may take up or give a pair of electrons. A level under 0 or over the gap lies in a band. Two of the film's atoms count as bonded up to 0.33 Å over their covalent radii's sum, unless both are Si, Ge, B or P and they share two or more N, O or C neighbours. A bond is listed as broken or made only if their distance also changes by over 0.5 Å, and a metal's contacts with metals, Si or Ge aren't listed.", "stablest_charge_at_mid-gap": {"r²SCAN": "0", "r²SCAN+rVV10": "0", "PBEsol": "0", "HSE06": "0", "DD-PBE0": "0"}, "its_mean_energy_of_solution_eV": {"from_its_crystal": {"r²SCAN": 4.63, "r²SCAN+rVV10": 4.72, "PBEsol": 4.84}, "from_the_free_atom": {"r²SCAN": -3.46, "r²SCAN+rVV10": -3.84, "PBEsol": -4.62, "HSE06": -2.75, "DD-PBE0": -2.02}}, "references'_moments_μB": {"the_free_atom": 4.0}, "mean_charge_levels_over_the_valence_edge_eV": {"r²SCAN": {"+3/+2": -1.66, "+2/+1": 0.61, "+1/0": 1.36, "0/−1": 4.0}, "r²SCAN+rVV10": {"+3/+2": -1.61, "+2/+1": 0.58, "+1/0": 1.35, "0/−1": 3.98}, "PBEsol": {"+3/+2": -1.9, "+2/+1": 0.59, "+1/0": 0.98, "0/−1": 3.69}, "HSE06": {"+3/+2": -1.06, "+2/+1": 1.19, "+1/0": 2.0, "0/−1": 4.62}, "DD-PBE0": {"+3/+2": 0.41, "+2/+1": 2.44, "+1/0": 3.48, "0/−1": 6.06}}, "methods_agree_on": {"the_stablest_charge": true, "the_sign_from_its_crystal": true, "the_sign_from_the_free_atom": true}, "by_charge": {"−1": {"mean_from_its_crystal_eV": {"r²SCAN": 5.82, "r²SCAN+rVV10": 5.99, "PBEsol": 6.01}, "mean_from_the_free_atom_eV": {"r²SCAN": -2.26, "r²SCAN+rVV10": -2.57, "PBEsol": -3.45, "HSE06": -1.29, "DD-PBE0": -0.3}, "r²SCAN_lowest_sites": {"cell 1": {"from_its_crystal_eV": 6.16, "charge_correction_in_that_eV": 0.46, "film's_bonds_changed": {"broken": {"Si–C": 2, "C–H": 1}}, "neighbours_Å": "H 1.70, C 1.73, Si 2.31, Si 2.34", "guest's_Bader_charge_e": -0.53, "cell's_moment_μB": 1.0, "guest's_Hirshfeld_moment_μB": 0.53, "highest_filled_level": {"over_the_film's_valence_edge_eV": 3.8, "share_on_the_guest": 0.41}, "lowest_empty_level": {"over_the_film's_valence_edge_eV": 5.07, "share_on_the_guest": 0.41}, "atoms_within_3.6_Å_of_the_guest_xyz": "H 1.31 0.76 -0.77; C -1.49 -0.41 -0.78; Si -0.52 2.10 0.80; Si -0.78 -1.05 1.94; H -0.36 1.10 -2.45; H -2.47 -0.28 -1.24; H 1.91 -1.37 -2.18; O 0.55 -1.52 2.81; O -1.28 2.99 -0.38; O 0.75 3.02 1.35; O -1.71 -2.41 1.75; O -1.59 2.27 2.06; O -1.70 -0.19 3.03"}, "cell 2": {"from_its_crystal_eV": 5.58, "charge_correction_in_that_eV": 0.46, "film's_bonds_changed": {"broken": {"Si–C": 2, "C–H": 1}}, "neighbours_Å": "H 1.63, C 1.91, C 2.21, Si 2.30, Si 2.36", "guest's_Bader_charge_e": -0.51, "cell's_moment_μB": 1.0, "guest's_Hirshfeld_moment_μB": 0.49, "highest_filled_level": {"over_the_film's_valence_edge_eV": 3.53, "share_on_the_guest": 0.38}, "lowest_empty_level": {"over_the_film's_valence_edge_eV": 4.76, "share_on_the_guest": 0.4}, "atoms_within_3.6_Å_of_the_guest_xyz": "H 1.45 0.65 0.39; C -1.41 0.23 -1.27; C 1.25 -1.80 0.31; Si -1.26 0.75 1.77; Si 0.48 2.21 -0.69; H -2.42 -0.10 -0.97; H -1.43 0.75 -2.23; H 2.30 -1.49 0.36; Si 0.89 -2.28 2.06; O -2.45 -0.37 2.10; C 1.35 1.89 -2.34; O -0.39 0.76 3.19; H 0.67 1.30 -2.97; H 2.22 1.25 -2.16; O 1.67 2.97 0.23; O -0.68 -2.33 2.49; Si 1.23 -3.24 -0.86; O -2.11 2.19 1.90; H 2.07 -0.31 2.92"}, "cell 3": {"from_its_crystal_eV": 5.74, "charge_correction_in_that_eV": 0.46, "film's_bonds_changed": {"broken": {"Si–C": 2, "C–H": 2}, "made": {"C–H": 1}}, "neighbours_Å": "H 1.67, C 1.87, C 2.23, Si 2.30, Si 2.38", "guest's_Bader_charge_e": -0.31, "cell's_moment_μB": 1.0, "guest's_Hirshfeld_moment_μB": 0.5, "highest_filled_level": {"over_the_film's_valence_edge_eV": 3.58, "share_on_the_guest": 0.37}, "lowest_empty_level": {"over_the_film's_valence_edge_eV": 4.69, "share_on_the_guest": 0.39}, "atoms_within_3.6_Å_of_the_guest_xyz": "H -0.37 -1.59 -0.32; C 1.63 0.67 0.62; C -0.81 0.66 -1.97; Si -1.44 1.39 1.13; Si 0.16 -1.31 1.98; H 2.54 0.20 0.21; H 1.85 1.45 1.36; H 0.09 0.80 -2.60; C -1.71 2.84 -0.04; H 1.58 -2.83 0.69; O -0.85 1.93 2.58; O -2.91 0.76 1.56; H 1.71 2.49 -1.55; O -1.26 -2.11 2.34; Si -1.69 2.30 -1.84; Si -1.77 -0.62 -2.84; H -0.24 -2.41 -2.45; C 1.59 -2.56 1.75; H -0.81 3.45 0.04; O 0.51 -0.65 3.48"}}}, "0": {"mean_from_its_crystal_eV": {"r²SCAN": 4.63, "r²SCAN+rVV10": 4.72, "PBEsol": 4.84}, "mean_from_the_free_atom_eV": {"r²SCAN": -3.46, "r²SCAN+rVV10": -3.84, "PBEsol": -4.62, "HSE06": -2.75, "DD-PBE0": -2.02}, "r²SCAN_lowest_sites": {"cell 1": {"from_its_crystal_eV": 4.69, "film's_bonds_changed": {"broken": {"Si–C": 2}}, "neighbours_Å": "C 1.84, Si 2.25, Si 2.29, O 2.38", "guest's_Bader_charge_e": -0.79, "cell's_moment_μB": 0, "highest_filled_level": {"over_the_film's_valence_edge_eV": 1.99, "share_on_the_guest": 0.71}, "lowest_empty_level": {"over_the_film's_valence_edge_eV": 4.04, "share_on_the_guest": 0.44}, "atoms_within_3.6_Å_of_the_guest_xyz": "C 1.42 -0.72 -0.93; Si 1.05 1.96 0.32; Si -0.64 0.49 -2.14; O -1.52 0.52 1.76; H 1.35 -1.64 -1.52; H 2.43 -0.30 -1.00; O 0.91 0.26 2.78; O 0.22 2.71 1.56; O -0.14 -2.49 1.96; O -1.28 -0.86 -2.83; H 0.18 -3.13 -0.89; O -1.87 1.60 -2.18; Si -0.63 0.49 3.21; C 2.73 1.69 1.10; O 0.50 1.04 -3.20; O 1.15 3.15 -0.83; H 3.39 1.10 0.47"}, "cell 2": {"from_its_crystal_eV": 4.65, "film's_bonds_changed": {"broken": {"C–H": 3}}, "neighbours_Å": "H 1.57, H 1.60, H 1.60, C 1.84, C 2.12, O 2.62", "guest's_Bader_charge_e": 0.93, "cell's_moment_μB": 0, "highest_filled_level": {"over_the_film's_valence_edge_eV": 1.52, "share_on_the_guest": 0.55}, "lowest_empty_level": {"over_the_film's_valence_edge_eV": 3.92, "share_on_the_guest": 0.38}, "atoms_within_3.6_Å_of_the_guest_xyz": "H 1.02 -0.02 -1.20; H -0.55 0.32 -1.47; H -1.54 -0.34 -0.27; C -0.17 1.67 0.76; C 1.57 -1.13 0.88; O 0.03 -2.46 -0.91; H 2.53 -0.59 0.82; Si 1.57 -2.56 -0.31; Si -1.07 1.70 2.40; Si 0.63 3.17 -0.04; H -2.03 -1.07 -2.29; H 0.72 2.22 -2.28; Si 1.21 -1.53 2.66; O -0.37 -1.46 3.02; O -2.10 0.46 2.61; H 2.27 2.04 -1.48; C 1.45 2.74 -1.66"}, "cell 3": {"from_its_crystal_eV": 4.53, "film's_bonds_changed": {"broken": {"Si–C": 2}}, "neighbours_Å": "C 1.82, O 2.26, Si 2.29, Si 2.33", "guest's_Bader_charge_e": -0.81, "cell's_moment_μB": 0, "highest_filled_level": {"over_the_film's_valence_edge_eV": 2.01, "share_on_the_guest": 0.71}, "lowest_empty_level": {"over_the_film's_valence_edge_eV": 4.34, "share_on_the_guest": 0.41}, "atoms_within_3.6_Å_of_the_guest_xyz": "C -1.74 -0.38 -0.40; O 0.86 0.60 2.00; Si 0.85 -1.92 -0.90; Si 0.23 0.72 -2.21; H -2.46 0.45 -0.50; H -2.21 -1.36 -0.50; O 2.37 -1.52 -1.46; O -0.61 2.12 -2.38; O 3.31 0.39 0.03; C 2.05 1.15 -2.41; O 1.05 -3.21 0.12; O 1.04 -2.06 2.47; Si 1.59 -0.63 2.92; H -1.22 2.47 2.08; Si 3.10 -0.07 -1.53; O -0.18 -0.29 -3.48; Si 1.19 2.23 2.42"}}}, "+1": {"mean_from_its_crystal_eV": {"r²SCAN": 6.06, "r²SCAN+rVV10": 6.09, "PBEsol": 6.38}, "mean_from_the_free_atom_eV": {"r²SCAN": -2.03, "r²SCAN+rVV10": -2.47, "PBEsol": -3.09, "HSE06": -1.58, "DD-PBE0": -1.16}, "r²SCAN_lowest_sites": {"cell 1": {"from_its_crystal_eV": 6.16, "charge_correction_in_that_eV": 0.43, "film's_bonds_changed": {"broken": {"Si–C": 2}}, "neighbours_Å": "C 1.83, O 2.20, Si 2.34, Si 2.35", "guest's_Bader_charge_e": -0.29, "cell's_moment_μB": 1.0, "guest's_Hirshfeld_moment_μB": 0.91, "highest_filled_level": {"over_the_film's_valence_edge_eV": -0.56, "share_on_the_guest": 0.75}, "lowest_empty_level": {"over_the_film's_valence_edge_eV": 0.94, "share_on_the_guest": 0.71}, "atoms_within_3.6_Å_of_the_guest_xyz": "C 1.44 -0.73 -0.85; O -1.40 0.40 1.65; Si 1.29 1.93 0.24; Si -0.58 0.39 -2.25; H 2.04 -1.31 -0.13; H 1.87 -0.72 -1.85; O 1.03 0.13 2.60; O 0.37 2.59 1.43; Si -0.50 0.35 3.12; O -1.80 1.48 -2.22; O 0.05 -2.63 1.89; O -1.14 -1.01 -2.87; H 0.53 -3.14 -0.96; O 0.62 0.93 -3.21; C 2.92 1.54 1.03; O 1.36 3.06 -0.94"}, "cell 2": {"from_its_crystal_eV": 6.13, "charge_correction_in_that_eV": 0.42, "film's_bonds_changed": {"broken": {"Si–C": 1, "C–H": 1}}, "neighbours_Å": "H 1.58, C 1.81, O 2.16, Si 2.37", "guest's_Bader_charge_e": 0.29, "cell's_moment_μB": 1.0, "guest's_Hirshfeld_moment_μB": 0.84, "highest_filled_level": {"over_the_film's_valence_edge_eV": -0.42, "share_on_the_guest": 0.6}, "lowest_empty_level": {"over_the_film's_valence_edge_eV": 1.22, "share_on_the_guest": 0.61}, "atoms_within_3.6_Å_of_the_guest_xyz": "H -0.68 0.51 -1.33; C 1.67 0.32 -0.61; O -1.07 -1.45 1.19; Si -0.17 2.28 0.62; H 2.49 0.32 0.12; H 1.41 -0.89 2.12; Si 0.04 -2.75 1.29; O 0.31 -3.07 -0.28; C 1.52 -1.99 2.09; C -2.01 2.52 0.57; Si 2.14 0.78 -2.38; H -2.44 2.19 -0.38; O 0.46 3.44 -0.35; Si -2.57 -1.35 2.00; O -3.02 0.19 1.83; C 0.52 2.67 2.31"}, "cell 3": {"from_its_crystal_eV": 5.89, "charge_correction_in_that_eV": 0.42, "film's_bonds_changed": {"broken": {"Si–C": 2}}, "neighbours_Å": "C 1.83, O 2.15, Si 2.34, Si 2.39", "guest's_Bader_charge_e": -0.31, "cell's_moment_μB": 1.0, "guest's_Hirshfeld_moment_μB": 0.91, "highest_filled_level": {"over_the_film's_valence_edge_eV": -0.42, "share_on_the_guest": 0.71}, "lowest_empty_level": {"over_the_film's_valence_edge_eV": 0.96, "share_on_the_guest": 0.7}, "atoms_within_3.6_Å_of_the_guest_xyz": "C -0.33 1.80 -0.06; O 0.69 -1.93 -0.66; Si -1.65 -0.34 1.63; Si 1.82 0.22 1.54; H -1.16 2.17 -0.69; H 0.31 2.60 0.32; H -0.91 -0.46 -2.53; O 2.55 1.52 0.84; O -1.97 -1.95 1.36; Si 1.49 -2.71 0.65; C 2.68 -1.40 1.11; O -1.11 -0.25 3.17; Si 0.26 -2.60 -2.17; C -0.89 -1.45 -3.01; H -3.22 1.24 0.55; O 0.39 -2.97 1.83; H 3.28 -1.24 0.21; C -3.23 0.62 1.44"}}}, "+2": {"mean_from_its_crystal_eV": {"r²SCAN": 8.25, "r²SCAN+rVV10": 8.23, "PBEsol": 8.31}, "mean_from_the_free_atom_eV": {"r²SCAN": 0.17, "r²SCAN+rVV10": -0.34, "PBEsol": -1.16, "HSE06": 0.41, "DD-PBE0": 0.73}, "r²SCAN_lowest_sites": {"cell 1": {"from_its_crystal_eV": 8.37, "charge_correction_in_that_eV": 1.55, "film's_bonds_changed": {"broken": {"Si–C": 1, "C–H": 2}, "made": {"Si–O": 1}}, "neighbours_Å": "H 1.58, H 1.59, C 1.68, O 2.15, O 2.41", "guest's_Bader_charge_e": 0.94, "cell's_moment_μB": 0, "highest_filled_level": {"over_the_film's_valence_edge_eV": -1.3, "share_on_the_guest": 0.69}, "lowest_empty_level": {"over_the_film's_valence_edge_eV": 1.71, "share_on_the_guest": 0.36}, "atoms_within_3.6_Å_of_the_guest_xyz": "H 1.43 0.37 0.58; H 0.22 1.34 -0.82; C 0.69 -0.90 -1.24; O -0.99 -0.65 1.79; O -2.36 -0.41 -0.30; Si -2.57 -0.98 1.27; Si -2.52 -0.62 -1.92; H -1.59 1.67 -2.34; H 0.36 -3.33 -0.15; Si 1.15 -2.45 -2.24; Si -0.48 -0.56 3.45; O 1.10 -0.20 3.39; H 2.37 1.81 1.98"}, "cell 2": {"from_its_crystal_eV": 8.85, "charge_correction_in_that_eV": 1.71, "film's_bonds_changed": {"broken": {"Si–C": 1, "C–H": 2}}, "neighbours_Å": "H 1.59, H 1.60, C 1.69, H 2.00, O 2.15", "guest's_Bader_charge_e": 0.74, "cell's_moment_μB": 0, "lowest_empty_level": {"over_the_film's_valence_edge_eV": 0.42, "share_on_the_guest": 0.32}, "atoms_within_3.6_Å_of_the_guest_xyz": "H 1.01 1.07 0.61; H -1.19 0.75 -0.75; C 0.89 0.22 -1.43; H 1.27 -0.76 1.35; O -1.49 -1.43 0.57; C 1.09 -1.88 1.31; Si -0.68 2.51 0.10; Si -0.41 -2.76 0.59; O -0.14 -3.09 -0.96; H 0.99 -2.03 2.39; C -0.15 3.06 1.76; O 0.05 3.40 -1.00; Si -3.03 -1.34 1.34; C -2.50 2.58 -0.07"}, "cell 3": {"from_its_crystal_eV": 7.54, "charge_correction_in_that_eV": 1.48, "film's_bonds_changed": {"broken": {"Si–C": 1, "C–H": 2}, "made": {"Si–O": 1}}, "neighbours_Å": "H 1.58, H 1.60, C 1.67, O 2.18, O 2.31", "guest's_Bader_charge_e": 0.97, "cell's_moment_μB": 0, "highest_filled_level": {"over_the_film's_valence_edge_eV": -0.8, "share_on_the_guest": 0.68}, "lowest_empty_level": {"over_the_film's_valence_edge_eV": 2.42, "share_on_the_guest": 0.35}, "atoms_within_3.6_Å_of_the_guest_xyz": "H -1.25 0.97 0.04; H -1.12 -1.11 -0.27; C 0.19 0.36 -1.62; O 1.40 1.14 1.22; O 1.45 -1.35 1.19; Si 2.22 -0.10 1.99; H -0.62 2.96 1.02; O 1.49 -2.91 -0.88; Si 1.88 -2.88 0.69; Si 0.71 0.97 -3.33; O 2.70 -0.93 -2.16"}}}, "+3": {"mean_from_its_crystal_eV": {"r²SCAN": 12.71, "r²SCAN+rVV10": 12.55, "PBEsol": 12.73}, "mean_from_the_free_atom_eV": {"r²SCAN": 4.62, "r²SCAN+rVV10": 3.99, "PBEsol": 3.26, "HSE06": 4.64, "DD-PBE0": 4.66}, "r²SCAN_lowest_sites": {"cell 1": {"from_its_crystal_eV": 12.97, "charge_correction_in_that_eV": 3.71, "film's_bonds_changed": {"broken": {"Si–C": 1}}, "neighbours_Å": "O 2.03, C 2.04, O 2.15, O 2.26", "guest's_Bader_charge_e": 1.39, "cell's_moment_μB": 3.0, "guest's_Hirshfeld_moment_μB": 2.52, "highest_filled_level": {"over_the_film's_valence_edge_eV": -2.38, "share_on_the_guest": 0.77}, "lowest_empty_level": {"over_the_film's_valence_edge_eV": -1.12, "share_on_the_guest": 0.75}, "atoms_within_3.6_Å_of_the_guest_xyz": "O 1.37 1.35 0.65; C -0.81 1.52 -1.10; O -1.07 -0.96 -1.60; O -0.09 -1.94 1.16; H -1.80 1.59 -0.63; H -0.26 2.46 -1.06; Si -0.78 0.42 -2.58; O 0.59 0.80 3.00; O 0.40 -2.96 -1.21; Si 1.15 2.07 2.22; O 0.66 0.13 -3.20; O -2.62 -1.51 1.37; Si -1.39 -2.05 2.28; Si 0.61 -3.30 0.36; Si 2.53 2.24 -0.36; O 2.26 1.78 -1.87; Si -0.85 -2.58 -2.15; O -2.88 1.06 1.79"}, "cell 2": {"from_its_crystal_eV": 13.16, "charge_correction_in_that_eV": 3.75, "film's_bonds_changed": {"broken": {"Si–C": 2}, "made": {"Si–O": 1}}, "neighbours_Å": "C 1.96, O 1.98, C 2.02, Si 2.44, O 2.64", "guest's_Bader_charge_e": 0.74, "cell's_moment_μB": 1.0, "guest's_Hirshfeld_moment_μB": 0.76, "lowest_empty_level": {"over_the_film's_valence_edge_eV": -1.67, "share_on_the_guest": 0.63}, "atoms_within_3.6_Å_of_the_guest_xyz": "C 1.00 1.36 0.99; O -0.15 -1.91 0.48; C -0.26 0.70 -1.88; Si -1.93 0.95 1.16; H 0.58 2.30 0.58; H -0.23 -0.20 -2.51; H 2.09 1.33 0.84; O -2.27 -0.65 1.18; H -1.15 1.28 -2.09; Si 1.47 1.38 -2.05; H 2.17 -1.03 -1.60; H 2.52 -1.28 0.88; Si -1.71 -2.19 1.25; C 2.63 -0.05 -1.73; Si 0.36 1.44 2.79; O -1.26 1.51 2.52; Si 1.12 -3.21 0.39; O 0.81 0.01 3.39; H 3.41 0.10 -0.98; O 1.60 2.87 -1.44"}, "cell 3": {"from_its_crystal_eV": 11.98, "charge_correction_in_that_eV": 3.63, "film's_bonds_changed": {"broken": {"Si–C": 1, "C–H": 2}, "made": {"Si–O": 1}}, "neighbours_Å": "H 1.60, H 1.61, C 1.68, O 2.06, O 2.23", "guest's_Bader_charge_e": 1.22, "cell's_moment_μB": 1.0, "guest's_Hirshfeld_moment_μB": 0.88, "lowest_empty_level": {"over_the_film's_valence_edge_eV": -2.2, "share_on_the_guest": 0.63}, "atoms_within_3.6_Å_of_the_guest_xyz": "H -1.56 0.27 -0.20; H -0.89 -1.29 -0.38; C 0.23 0.35 -1.63; O 1.31 1.05 1.19; O 1.34 -1.39 1.14; Si 2.15 -0.19 2.01; H -0.76 2.84 1.09; O 1.37 -2.94 -0.91; O 2.56 -0.99 -2.19; Si 1.78 -2.96 0.66; Si 1.65 2.76 1.55"}}}}, "doubts": ["Some of these results are doubtful; see the notes after them."], "notes_on_the_results": {"doubts": ["At charge +3, the cells' sites rank quite differently in PBEsol and DD-PBE0 than in r²SCAN, so the mean there is probably too high, and its levels unsure."]}, "run_times": ["the guest's starting places, by geometry alone, 3 runs: 11 to 16 s each on 4 vCPUs (AMD EPYC 9755).", "relaxations with a learned potential, and not DFT, 30 runs (129 atoms): 6 to 35 s each on one shared H100.", "relaxations at each charge, in r²SCAN at the searches' cutoff, in our DFT code, 3 runs (129 atoms): 312 to 362 s each on one H100.", "single points in r²SCAN, then r²SCAN+rVV10, then PBEsol, with the search for lower states, in our DFT code, 18 runs (128 to 129 atoms): 62 to 430 s each on 8 vCPUs (AMD EPYC, AMD EPYC 9755).", "single points in HSE06, then DD-PBE0, with the search for lower states, in our DFT code, 3 runs (128 atoms): 14 to 16 s each on one H200.", "relaxations of the film with the guest taken out, in r²SCAN at the searches' cutoff, in our DFT code, 3 runs (128 atoms): 604 to 1,026 s each on 4 vCPUs (AMD EPYC 9755).", "single points in HSE06, then DD-PBE0, with the search for lower states, in our DFT code, 15 runs (129 atoms): 28 to 59 s each on one H100.", "relaxations at each charge, in r²SCAN at the searches' cutoff, in our DFT code, 6 runs (129 atoms): 140 to 1,740 s each on 4 vCPUs (AMD EPYC 9755).", "single points in r²SCAN, with the search for lower states, in our DFT code, 2 runs (128 atoms): 66 to 258 s each on 8 vCPUs (AMD EPYC 9755).", "the free atom in r²SCAN, in our DFT code (1 atoms): 30 s on 8 vCPUs (AMD EPYC).", "the free atom in r²SCAN+rVV10, in our DFT code (1 atoms): 38 s on 8 vCPUs (AMD EPYC).", "the free atom in PBEsol, in our DFT code (1 atoms): 22 s on 8 vCPUs (AMD EPYC).", "the free atom in HSE06, in our DFT code (1 atoms): 49 s on 8 vCPUs (AMD EPYC).", "the free atom in DD-PBE0, in our DFT code (1 atoms): 106 s on 8 vCPUs (AMD EPYC 9755).", "the guest's own crystal, relaxed in r²SCAN, in our DFT code (2 atoms): 19 s on 8 vCPUs (AMD EPYC).", "the guest's own crystal, relaxed in r²SCAN+rVV10, in our DFT code (2 atoms): 22 s on 8 vCPUs (AMD EPYC).", "the guest's own crystal, relaxed in PBEsol, in our DFT code (2 atoms): 13 s on 8 vCPUs (AMD EPYC)."]}